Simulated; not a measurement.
{"step": "CH3OH* → CH2OH* + H*", "covered_by": "(EtCp)*, 3 in the cell, or 1.7 a nm²", "abbreviations": {"EtCp": "ethylcyclopentadienyl, C7H9"}, "face": "Rh(211)", "about": "Part of a network of reactions for the thermal atomic layer deposition of Rh on itself. The slab was cut from the crystal at rev-vdW-DF2's lattice (a = 3.811 Å), and is 8.4 Å thick, with its lowest 50% of atoms held. It has (111) terraces three atoms wide, between (100) steps. In rev-vdW-DF2's tests of this slab with Cl, CO and an adatom, a finer k-mesh than the energies' moved an energy of adsorption by up to 0.02 eV (1.3%), a wider cell (where the site was the same) by 0.006 eV (0.4%), and more held layers by 0.03 eV (1.7%), where the percentages are of those energies' mean size. The clean slab has no moment in rev-vdW-DF2, but r²SCAN+rVV10 has a magnetic state that is 2 meV an atom lower, which isn't used.", "method": "Plane-wave PAW DFT in our DFT code. rev-vdW-DF2 made the structures and vibrations, from starts that learned potentials proposed, and r²SCAN+rVV10, optB88-vdW and RPBE are single points on those structures. optB88-vdW is close kin to rev-vdW-DF2, so their agreement shows little. RPBE has no dispersion, so it binds large fragments too weakly, to the slab and to each other. A star marks what is adsorbed. Energies are electronic, with no zero-point energy unless they say so. PET-MAD ran with D3 dispersion. The slab is Rh120, with its lowest 60 atoms held, in a cell of 1.78 nm² by 27.5 Å, with a dipole correction. Its k-mesh is 2×2 shifted for structures and 2×2 shifted for energies, which are extrapolated from a Gaussian smearing of 0.2 eV. Each energy had a search for lower electronic states. rev-vdW-DF2's also tested for a magnet, and the other methods have spin only where it found one. In a bond or a structure the slab's atoms are marked (s) and the layer's (l), and z is from the slab's highest atom under the layer alone. Atoms count as bonded within 1.22 times the sum of their covalent radii plus 0.1 Å, and hollows of different stacking aren't told apart. Wavenumbers are with the slab held still, so by the reduced mass the stretch of a bond to one of its atoms is too low, by up to about half where that atom is much the lighter. The layer is held still too, so the stretch of a heavy atom's bond to one of its light atoms can be several times too low. The layer's copies are spectators, and whatever the equation names is added to them. Every structure has that same count, which stay whole on the slab but are arranged anew, and its energy is taken against the layer alone, as its own search arranged it, which needn't be the lowest way. What is added can squeeze the spectators into the rest of a small cell, which can cost more than on a wide face at this coverage. Only a metal atom that is added, bare or in a complex, may bond to spectators, and not if one of its ligands is their like. Any other bond to one counts as another species, and so as another step. Whether such a layer would form, or last at a process's temperature, isn't tested here. Each reactant and product is at its lowest found, in a cell of its own with the whole layer.", "the_layer_alone_in_rev-vdW-DF2": {"copies_by_their_bonds": {"C to 1 Rh (×5)": 3}}, "search": "The learned potential PET-MAD began 18 scans and 40 guesses with the bonds half made, tried tops in 64 further arrangements of the spectators, and refined the lowest. DFT tried 3 of its lowest paths, and a lower one may exist. Moves between sites, of the spectators too, are taken to be faster than the step.", "known_errors": ["Against 15 barriers of small molecules on Ru, Rh, Ir and NiAl, derived from measurements (three are those of functionals that match molecular beams, one of them RPBE), the mean absolute error was 0.41 eV (46% of the mean size) in rev-vdW-DF2, 0.50 (55%) in r²SCAN+rVV10, 0.35 (39%) in optB88-vdW and 0.16 (18%) in RPBE. On average rev-vdW-DF2 put the 7 from the gas 0.56 eV (77%) too low, the 5 splittings on the surface 0.29 eV (31%) too low and the 3 recombinations 0.28 eV (22%) too high. In rev-vdW-DF2, 29 differences between them of over 0.2 eV (0.87 on average) were 58% off, and 86% had the right sign. So rev-vdW-DF2 missed our pass mark (0.2 eV and 25%, with differences under 50% off and 85% right in sign). RPBE met it. Trends between faces are barely tested. No measured case had a halogen, a precursor or a large ligand, or was on Mo or a silicide.", "That check is of clean faces. Among spectators only two values were checked, water's binding among O on Ru and CO's barrier to burning among O on Rh (with 0.44 of a layer, against the measured 0.5), and the mean absolute error was 0.18 eV (20% of the mean size) in rev-vdW-DF2, 0.33 (37%) in r²SCAN+rVV10, 0.18 (21%) in optB88-vdW and 0.27 (30%) in RPBE. These are too few for a pass.", "A lower arrangement may exist. A fragment that is no step's reactant has seldom had such a start.", "Of 161 random states and tops on covered faces, a search twice as long from another seed found one lower by over 0.1 eV for 29 (18%), by 1.12 eV at most, and only a higher one for 25. It found one for 1 of the 2 that had none.", "In 14 random cases with no spin in the narrower cells, VASP's r²SCAN+rVV10 gave the saddles' heights over their two ends within 0.008 eV of this program's on average (1.0% of their mean size), and 0.04 eV at worst."], "outcome": "The top is a saddle that was converged on DFT's forces, with a negative curvature along its mode. DFT relaxations from its two sides gave the structures before and after it. Those could stop at 0.05 eV/Å, so either may be a shelf and no true minimum.", "top_above_the_reactants_eV": {"covered": {"rev-vdW-DF2": 0.54, "r²SCAN+rVV10": 0.5, "optB88-vdW": 0.66, "RPBE": 0.74, "range": "0.24 eV, 39% of their mean size (0.16 eV without RPBE)"}, "clean": {"rev-vdW-DF2": 0.46, "r²SCAN+rVV10": 0.42, "optB88-vdW": 0.57, "RPBE": 0.68}}, "top_above_the_free_molecule_eV": {"covered": {"rev-vdW-DF2": -0.22, "r²SCAN+rVV10": -0.41, "optB88-vdW": -0.16, "RPBE": 0.71, "range": "1.12 eV, 299% of their mean size (0.25 eV without RPBE)", "signs": "differ, but only by RPBE's"}, "clean": {"rev-vdW-DF2": -0.36, "r²SCAN+rVV10": -0.57, "optB88-vdW": -0.28, "RPBE": 0.48}}, "top_above_the_products_eV": {"covered": {"rev-vdW-DF2": 0.82, "r²SCAN+rVV10": 0.87, "optB88-vdW": 0.84, "RPBE": 0.86, "range": "0.05 eV, 6% of their mean size (0.05 eV without RPBE)"}, "clean": {"rev-vdW-DF2": 0.81, "r²SCAN+rVV10": 0.86, "optB88-vdW": 0.85, "RPBE": 0.84}}, "reaction_energy_eV": {"covered": {"rev-vdW-DF2": -0.28, "r²SCAN+rVV10": -0.37, "optB88-vdW": -0.18, "RPBE": -0.12, "range": "0.25 eV, 105% of their mean size (0.19 eV without RPBE)", "signs": "agree"}, "clean": {"rev-vdW-DF2": -0.35, "r²SCAN+rVV10": -0.45, "optB88-vdW": -0.28, "RPBE": -0.16}}, "rise_of_the_top_from_the_clean_face_eV": {"rev-vdW-DF2": 0.14, "r²SCAN+rVV10": 0.16, "optB88-vdW": 0.13, "RPBE": 0.23, "range": "0.10 eV, 61% of their mean size (0.03 eV without RPBE)", "signs": "agree"}, "rates": {"about": "By transition-state theory, at kT/h over the highest in free energy of the top and the two sides, with no tunnelling, diffusion or count of equivalent paths. Where two fragments meet, a constant is per site, and is to be multiplied by both coverages. The adsorbate's atoms vibrate harmonically on a rigid slab, with imaginary modes and those under 50 cm⁻¹ raised to that, which understates the entropy of what is loosely bound. They leave out the layer's own vibrations and the entropy of its arrangements.", "°C": [200, 300, 400], "forward": {"rev-vdW-DF2_zero_point_change_to_the_top_eV": -0.16, "rev-vdW-DF2_prefactor_over_the_top_at_300_°C_per_s": "4.3e+11", "log10_rate_constant_per_s": {"rev-vdW-DF2": [7.6, 8.3, 8.8], "r²SCAN+rVV10": [8.0, 8.6, 9.1], "optB88-vdW": [6.3, 7.2, 7.9], "RPBE": [5.4, 6.5, 7.3], "range": [2.6, 2.1, 1.8], "range_without_RPBE": [1.7, 1.4, 1.2]}}, "backward": {"rev-vdW-DF2_zero_point_change_to_the_top_eV": -0.03, "rev-vdW-DF2_prefactor_over_the_top_at_300_°C_per_s": "5.3e+12", "log10_rate_constant_per_s": {"rev-vdW-DF2": [4.2, 5.7, 6.8], "r²SCAN+rVV10": [3.7, 5.3, 6.4], "optB88-vdW": [4.0, 5.5, 6.6], "RPBE": [3.9, 5.4, 6.5], "range": [0.5, 0.4, 0.4], "range_without_RPBE": [0.5, 0.4, 0.4]}}, "from_the_gas": {"about": "Of an ideal gas that is trapped at every collision, and then either leaves or takes this step, on 15 sites a nm². It assumes a free way to where the path begins, which may be a ready hole in the layer, so the real chance may be orders of magnitude lower.", "collisions_per_site_and_s_at_10_Pa": [14000.0, 13000.0, 12000.0], "log10_chance_per_collision_if_the_way_in_is_free": {"rev-vdW-DF2": [-1.0, -1.5, -1.8], "r²SCAN+rVV10": [0.0, -0.2, -0.5], "optB88-vdW": [-1.6, -2.0, -2.3], "RPBE": [-10.8, -9.6, -8.7], "range": [10.8, 9.4, 8.2], "range_without_RPBE": [1.6, 1.8, 1.8]}}}, "in_rev-vdW-DF2": {"apart": {"CH3OH*": "O to 1 Rh", "CH2OH*": "C to 1 Rh; O to 1 Rh", "H*": "H to 2 Rh"}, "along_the_path": {"before": {"eV_against_the_top_on_the_structures_mesh": -0.54, "parting_C1–H4_Å": 1.1, "bonded": "O to 1 Rh"}, "top": {"eV_against_the_top_on_the_structures_mesh": 0.0, "parting_C1–H4_Å": 1.44, "bonded": "C to 1 Rh; H to 2 Rh; O to 1 Rh"}, "after": {"eV_against_the_top_on_the_structures_mesh": -0.8, "parting_C1–H4_Å": 2.43, "bonded": "C to 1 Rh; H to 2 Rh; O to 1 Rh"}}, "at_the_top": {"bonds_to_the_slab_Å": {"C1–Rh(s)": [2.21], "H4–Rh(s)": [1.72, 1.99], "O5–Rh(s)": [2.32]}, "own_bonds_Å": {"C1–H2": 1.1, "C1–H3": 1.1, "C1–O5": 1.43, "O5–H6": 1.0}, "bader_charge_e": -0.05, "bader_charges_e": {"C1": 0.33, "H2": 0.04, "H3": 0.06, "H4": 0.02, "O5": -1.04, "H6": 0.54}, "work_function_eV": {"the_layer_alone": 3.95, "with_it": 3.86}, "wavenumbers_cm-1": "828i 116 137 213 239 399 612 698 784 937 1058 1157 1302 1370 1558 2933 2988 3134", "to_the_nearest_spectators_Å": ["H2–H(l) 2.05", "O5–H(l) 3.52", "H6–H(l) 3.54"], "structure_Å": "C1 0.00 0.00 1.71; H2 0.95 -0.32 2.17; H3 -0.84 -0.36 2.33; H4 0.50 -0.45 0.43; O5 -0.08 1.42 1.64; H6 0.67 1.75 1.06; Rh(s) -1.11 -0.89 0.02; Rh(s) 1.10 -0.43 -1.46; Rh(s) -1.65 1.77 -0.04; H(l) 2.65 -1.43 1.86; H(l) -1.39 4.54 2.60; H(l) 0.93 5.23 1.60"}}, "notes": ["Some of the clean face's values are from a cell of another width."], "doubts": ["The barrier to getting through the layer from the gas has no estimate here, and may be what limits this step."], "run_times": ["a search for a fragment's layers with the learned potential PET-MAD (280 atoms): 9,642 s on 16 vCPUs (AMD EPYC).", "anneals by molecular dynamics, and relaxations with a learned potential, and not DFT (168 atoms): 119 s on one shared H100.", "relaxations with a learned potential, and not DFT (168 atoms): 2 s on one shared H100.", "rev-vdW-DF2 relaxation of a slab in our DFT code, 4 runs (168 atoms): 383 to 603 s each on 16 vCPUs (AMD EPYC).", "rev-vdW-DF2 single point on a slab in our DFT code, with a search for lower electronic states, 4 runs (168 to 174 atoms): 371 to 1,055 s each on 16 vCPUs (AMD EPYC, Intel Xeon).", "a search for a fragment's poses with the learned potential PET-MAD (126 atoms): 472 s on 16 vCPUs (AMD EPYC).", "a search for a step's saddles with the learned potential PET-MAD, 2 runs (126 to 174 atoms): 1,304 to 2,802 s each on 16 vCPUs (AMD EPYC).", "a search for a fragment's poses among spectators with the learned potential PET-MAD (174 atoms): 979 s on 16 vCPUs (AMD EPYC).", "rev-vdW-DF2 search for a saddle and its ends in our DFT code, with the learned potential PET-MAD choosing the steps (174 atoms): 4,785 s on 16 vCPUs (AMD EPYC).", "r²SCAN+rVV10 single point on a slab in our DFT code, with a search for lower electronic states, 2 runs (168 to 174 atoms): 346 to 398 s each on 16 vCPUs (AMD EPYC).", "optB88-vdW single point on a slab in our DFT code, with a search for lower electronic states, 2 runs (168 to 174 atoms): 103 to 160 s each on 16 vCPUs (AMD EPYC).", "RPBE single point on a slab in our DFT code, with a search for lower electronic states, 2 runs (168 to 174 atoms): 89 to 97 s each on 16 vCPUs (AMD EPYC).", "rev-vdW-DF2 force constants of an adsorbate by finite differences in our DFT code (174 atoms): 2,569 s on 16 vCPUs (Intel Xeon)."]}